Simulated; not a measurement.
{"formula": "YPaGe2O8", "space_group": "I-4m2", "property": "spin–orbit splittings at the band edges", "method": {"name": "r²SCAN with spin–orbit coupling", "program": "our DFT code", "known_error": "In our tests on 11 semiconductors with no atom heavier than tellurium, r²SCAN's split-off energies were typically 5% under the measured ones (in Carrier and Wei, arXiv:cond-mat/0403409), while its gaps are usually too narrow, and its spin splittings have had only one test against measurement (Sakano et al., arXiv:1205.3005)."}, "notes": ["The bands, and so the gap, were made self-consistent with spin–orbit coupling, with no atom moved.", "Coordinates of k are in the reciprocal axes of the conventional cell.", "The remaining notes are on the crystal's structure and ground state.", "Few compounds of Pa have been made, so a missing competing phase is likelier than usual.", "Where empty 5f levels set the gap, that in r²SCAN can be far narrower than a hybrid functional's, and we haven't tested it against measurement.", "With spin–orbit coupling a gap in r²SCAN is usually too narrow, so it needn't be nearer the real one than the gap without."], "structure": {"cell": {"a": 7.022, "c": 6.416}, "sites": [["Y", "2a", 0, 0, 0], ["Pa", "2c", 0, 0.5, 0.25], ["Ge", "2b", 0, 0, 0.5], ["Ge", "2d", 0, 0.5, 0.75], ["O", "8i", 0.1881, 0, 0.6792], ["O", "8i", 0.3183, 0, 0.0632]], "relaxed_in": "r²SCAN", "starting_structure": "a calculated one from the Alexandria database"}, "values": {"r²SCAN_gap_without_the_coupling_eV": 3.58, "r²SCAN_gap_with_the_coupling_eV": 3.25, "valence_top_at": "zone-boundary point k = (1, 0, 0)", "conduction_bottom_at": "near k = (0.25, 0.25, 0.58)", "valence_spin_splitting_meV": 0, "valence_spin_splitting_coefficient_α_eV_Å": "under 0.05", "conduction_spin_splitting_meV": 42}, "ground_state": {"method": "r²SCAN", "program": "our DFT code", "energy_above_hull_meV_per_atom": 23, "magnetic_order": "none"}, "repeats": [{"of": "a study of the band edges with spin–orbit coupling", "report": ["VASP calculated the crystal again in r²SCAN with spin–orbit coupling, self-consistently and with no atom moved. VASP's levels were taken at the k-points of our DFT code's edges. The bands without the coupling are our DFT code's, and so is the finding of which levels have opposed spins.", "Band gap with the coupling: 3.18 eV, indirect, from the zone-boundary point k = (1, 0, 0) to a point near k = (0.25, 0.25, 0.58). At the valence edge's k-point the direct gap is only 43 meV wider. Here k is in the reciprocal axes of the conventional cell.", "Without the coupling, the conduction edge at the zone-boundary point k = (0.5, 0.5, 0.5) has three levels within 130 meV. With it, the second pair of levels there lies 29 meV higher than the first, and the third 187 meV higher. The closest fit to one threefold level has a split-off energy of 234 meV, with the reverse of the coupling's sign in p orbitals. That doesn't count as a value, since they may be unrelated f levels of Pa.", "Without the coupling, the valence edge isn't a threefold level that lies clear of the other bands, so it gets no split-off energy.", "Spins at the valence edge: the band's two branches lie within 1 meV of each other. Near the zone-boundary point k = (1, 0, 0) they have no splitting that is linear in k, or one with a coefficient under 0.05 eV Å. The fit gives about 0.013, which is too small for this tool to resolve.", "Spins at the conduction edge: the next level's spin isn't opposed to the edge's. The edge and the nearest level with an opposed spin lie 44 meV apart. The edge is a valley away from the k-points at which time reversal makes them meet, so it has no linear coefficient."]}], "notes_on_the_results": {"notes": ["Without the coupling, the conduction edge at the zone-boundary point k = (0.5, 0.5, 0.5) has three levels within 130 meV. With it, the second pair of levels there lies 29 meV higher than the first, and the third 175 meV higher. The closest fit to one threefold level has a split-off energy of 225 meV, with the reverse of the coupling's sign in p orbitals. That doesn't count as a value, since they may be unrelated f levels of Pa.", "Without the coupling, the valence edge isn't a threefold level that lies clear of the other bands, so it gets no split-off energy.", "Spins at the valence edge: the band's two branches lie within 1 meV of each other. Near the zone-boundary point k = (1, 0, 0) they have no splitting that is linear in k, or one with a coefficient under 0.05 eV Å. The fit gives about 0.007, which is too small to be resolved here.", "Spins at the conduction edge: the next level's spin isn't opposed to the edge's. The edge and the nearest level with an opposed spin lie 42 meV apart. The edge is a valley away from the k-points at which time reversal makes them meet, so it has no linear coefficient. Of such points the band comes nearest to the edge at the zone-boundary point k = (0.5, 0, 0.5), 9.2 meV higher, near which its branches part by 2αk, with α of 0.08 eV Å across [1 0 1] and next to nothing along it."]}, "run_times": {"this_property": ["Our DFT code, r²SCAN+SOC single point with band energies (12 atoms, 4×4×4 k-mesh, with a search for the band edges over many further k-points): 27 s on 16 vCPUs (Intel Xeon)."]}}